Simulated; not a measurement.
{"material": "amorphous Si₃N₄", "defect": "interstitial N", "method": "These results are calculated by density functional theory, in the hybrid HSE06 unless a key names another functional. The film is modelled by 6 periodic cells, with no surface, which were chosen from 32 for a low energy, a wide gap and few dangling bonds. First learned NEP potentials quenched them from the melt at about 20 K/ps and a chosen density, with springs against gas molecules, and the learned PET-MAD-S 1.6 annealed those. r²SCAN then aged each by keeping whichever of over 100 local disturbances lowered it, and r²SCAN+rVV10 relaxed it to zero stress. Plain r²SCAN then relaxed its atoms once more. Each site is a random hollow of a cell. The film only relaxes about the defect, and isn't melted or annealed with it. The search can move the defect by a bond or more, and to another place at each charge. Our plane-wave PAW DFT code relaxed each charge at fixed volume and spin, first in r²SCAN (500 eV) from distorted starts and from the neighbouring charges' structures, and then in HSE06 (450 eV) from the best of those, at Γ. Spin–orbit coupling and zero-point motion are left out. Charged cells have Kumagai and Oba's correction, and vertical levels that of Gake et al., both in our own code, with the film's dielectric constants from perturbation theory in r²SCAN, at Γ in one to three of its cells.", "known_error": "In our tests, mostly on vacancies, H and main-group guests in oxides and nitrides, a site's thermodynamic level in HSE06 moved by 0.05 eV in VASP at the same structures (root mean square), by 0.2 in a cell four times as large, and by 0.2 with 60% more starts, which moved a mean of six sites by 0.1. Most hardly moved, and a few by 1 eV or more. Those starts moved HSE06's vertical levels by 0.4 eV, and formation energies in both HSE06 and r²SCAN by 0.2, apart from two sites in Si₃N₄. Where we compared them, HSE06's gaps of such cells lay from about 1.5 eV under measured ones (SiO₂ and AlN) to about 1 over (Nb₂O₅), so whether a level near an edge is in a real film's gap isn't settled.", "check_against_measurements": "We found no measured level of an identified defect in an amorphous nitride. In HSE06, eleven vertical levels in amorphous oxides were 0.9 eV from measured absorption, photoemission and detrapping energies (root mean square), which misses our bar of 0.6, though an absorption also has the attraction that these leave out. The error in a change was 1.2 eV, against 2.1 for predicting none. HSE06's thermodynamic levels in two silicate glasses failed against redox potentials in melts: under 80% of pairs were in order, and changes were worse than predicting none. A melt compensates each charge and these cells don't, and the errors follow the defect's charge, by about 1 eV for each unit.", "definitions": "A level is the Fermi level at which two relaxed charges are equal in energy, whatever barrier lies between them. A vertical level keeps the atoms of its first charge, and has no attraction between electron and hole. Each method's edges are its own highest filled and lowest empty levels of the same cell with nothing added. They can be tail states, and they and the film's own traps can lie on the miscoordinated atoms that a fast quench leaves. U is the level at which a charge gains an electron less that at which it loses one. It is given only at sites where every carrier is on or beside the defect, so its mean needn't be the difference of the mean levels. A carrier counts as spread if under about half of it lies in a sphere of 15 atoms' volume. So small a cell can't hold a shallow, hydrogen-like state. A state with no unpaired electron is spin-restricted. Each method has its own state of each charge, which is the lowest that it found, except that one with a spread carrier has to be 0.7 eV lower to count, and one with a carrier trapped elsewhere 0.5 eV. Charges that weren't tried can be lower, as the film itself can trap further carriers. A bond is any contact within 0.45 Å of the covalent radii's sum that no third atom bridges at over 80°. Formation energies have the Fermi level at the method's own valence edge, and exchange atoms with N₂ molecules. They leave out what the glass itself gained, where undoing the defect shows a gain. An atom's spin or share is that in its Voronoi cell.", "charges_tried": ["+1", "0", "−1", "−2", "−3"], "site": "5 of 6", "place_angstrom": [8.79, 10.56, 7.74], "the_host_cells_atoms_by_number_of_bonds_in_r2scan": {"N": {"3": 62, "4": 2}, "Si": {"4": 46, "5": 2}}, "structure_before_relaxing_made_from_the_r2scan_host": {"lattice_angstrom": [[10.525, -0.231, 0.111], [-0.231, 10.888, -0.115], [0.111, -0.115, 10.634]], "positions_angstrom": {"N1": [6.14, 2.13, 5.63], "N2": [4.15, 8.65, 9.41], "N3": [0.0, 9.87, 6.11], "N4": [9.1, 1.1, 1.69], "N5": [2.66, 4.14, 2.03], "N6": [0.7, 3.73, 5.88], "N7": [0.6, 5.98, 2.21], "N8": [2.1, 9.37, 7.78], "N9": [10.3, 8.04, 4.06], "N10": [5.44, 8.87, 4.57], "N11": [0.12, 5.37, 7.87], "N12": [2.52, 6.54, 8.42], "N13": [10.25, 6.74, 10.46], "N14": [2.95, 8.1, 3.12], "N15": [2.86, 10.4, 5.28], "N16": [4.92, 2.4, 8.09], "N17": [0.61, 7.28, 6.35], "N18": [9.26, -0.08, 9.71], "N19": [9.66, 2.34, 9.97], "N20": [4.09, 3.38, 10.2], "N21": [3.01, 10.22, 1.38], "N22": [3.93, 6.18, 0.25], "N23": [1.98, 7.76, 0.43], "N24": [7.97, 9.68, 3.12], "N25": [8.22, 8.2, 5.68], "N26": [0.35, 0.19, 3.72], "N27": [6.12, 10.61, 1.55], "N28": [1.26, 1.12, 6.49], "N29": [5.15, 4.62, 6.05], "N30": [10.47, 2.83, 3.38], "N31": [7.03, 5.16, 3.85], "N32": [1.1, 1.26, 0.99], "N33": [8.49, 5.02, 9.68], "N34": [3.44, 2.35, 5.84], "N35": [2.41, 1.85, 3.49], "N36": [1.78, 5.57, 4.56], "N37": [8.13, 8.81, 0.47], "N38": [6.83, 9.54, 8.66], "N39": [6.42, 5.4, 0.99], "N40": [5.69, 7.95, 1.97], "N41": [5.95, 7.3, 7.39], "N42": [8.55, 3.98, 1.61], "N43": [3.24, 7.78, 5.89], "N44": [8.38, 3.35, 5.62], "N45": [6.32, 7.19, 10.03], "N46": [8.67, 6.76, 2.26], "N47": [4.72, 10.14, 7.23], "N48": [7.15, 2.58, 10.06], "N49": [4.84, 0.74, 3.73], "N50": [4.03, 1.66, 1.36], "N51": [7.44, 1.88, 3.26], "N52": [3.21, 0.65, 9.47], "N53": [7.64, 5.71, 6.67], "N54": [7.04, 10.66, 5.75], "N55": [5.97, 4.81, 8.76], "N56": [2.23, 3.36, 8.13], "N57": [9.67, 5.49, 4.77], "N58": [7.55, 1.21, 7.78], "N59": [4.93, 3.42, 3.47], "N60": [4.44, 6.27, 3.86], "N61": [1.66, 4.91, 10.36], "N62": [8.75, 7.65, 8.43], "N63": [0.15, 9.09, 1.59], "N64": [9.34, 1.27, 5.51], "Si65": [6.0, 5.54, 7.22], "Si66": [1.6, 10.38, 6.49], "Si67": [8.34, 9.19, 9.41], "Si68": [9.95, 9.41, 3.14], "Si69": [3.11, 4.68, 0.42], "Si70": [2.07, 8.8, 1.75], "Si71": [3.39, 1.04, 4.69], "Si72": [2.76, 0.76, 0.57], "Si73": [5.68, 3.25, 9.38], "Si74": [6.94, 5.61, 9.91], "Si75": [6.44, 10.62, 7.35], "Si76": [1.4, 4.75, 3.05], "Si77": [4.68, 0.23, 2.08], "Si78": [8.56, 3.54, 10.53], "Si79": [7.62, 5.35, 2.2], "Si80": [7.73, 0.42, 2.46], "Si81": [8.31, 1.43, 9.26], "Si82": [0.03, 0.45, 5.46], "Si83": [3.52, 10.02, 8.53], "Si84": [10.05, 1.04, 0.24], "Si85": [0.92, 6.4, 0.55], "Si86": [4.72, 7.88, 3.34], "Si87": [3.43, 2.38, 8.95], "Si88": [5.4, 6.75, 0.8], "Si89": [5.9, 2.08, 3.99], "Si90": [7.67, 7.37, 7.05], "Si91": [4.92, 2.91, 6.47], "Si92": [7.75, 1.63, 6.09], "Si93": [7.14, 9.31, 4.81], "Si94": [3.21, 7.25, 9.87], "Si95": [9.61, 6.15, 8.97], "Si96": [9.91, 2.84, 5.18], "Si97": [3.59, 2.8, 2.58], "Si98": [9.41, 7.81, 1.01], "Si99": [4.15, 9.3, 5.74], "Si100": [8.1, 4.95, 5.23], "Si101": [0.47, 5.53, 5.91], "Si102": [5.34, 4.91, 4.3], "Si103": [8.87, 2.61, 2.54], "Si104": [2.08, 7.7, 7.17], "Si105": [0.91, 1.52, 2.78], "Si106": [9.96, 6.51, 3.39], "Si107": [2.89, 6.87, 4.43], "Si108": [6.92, 9.07, 1.65], "Si109": [1.61, 4.97, 8.63], "Si110": [10.02, 8.13, 5.72], "Si111": [5.72, 8.21, 8.82], "Si112": [1.89, 2.71, 6.55], "N113": [8.79, 10.56, 7.74]}}, "gap_in_hse06_ev": 4.1, "gap_in_r2scan_ev": 3.12, "levels": [{"charges": "+1/0", "above_valence_edge_in_hse06_ev": 0.9, "below_conduction_edge_in_hse06_ev": 3.21, "above_valence_edge_in_r2scan_ev": 0.23}, {"charges": "0/−1", "above_valence_edge_in_hse06_ev": 1.18, "below_conduction_edge_in_hse06_ev": 2.93, "above_valence_edge_in_r2scan_ev": 0.64}, {"charges": "−1/−2", "above_valence_edge_in_hse06_ev": 1.79, "below_conduction_edge_in_hse06_ev": 2.31, "above_valence_edge_in_r2scan_ev": 0.89}, {"charges": "−2/−3", "above_valence_edge_in_hse06_ev": 1.72, "below_conduction_edge_in_hse06_ev": 2.39, "above_valence_edge_in_r2scan_ev": 1.14}, {"charges": "−1/−3", "above_valence_edge_in_hse06_ev": 1.75, "below_conduction_edge_in_hse06_ev": 2.35, "above_valence_edge_in_r2scan_ev": 1.02}], "vertical_levels": [{"from_charge": "+1", "to_charge": "0", "above_valence_edge_in_hse06_ev": 2.15, "below_conduction_edge_in_hse06_ev": 1.96}, {"from_charge": "0", "to_charge": "−1", "above_valence_edge_in_hse06_ev": 3.26, "below_conduction_edge_in_hse06_ev": 0.84}, {"from_charge": "−2", "to_charge": "−3", "above_valence_edge_in_hse06_ev": 2.9, "below_conduction_edge_in_hse06_ev": 1.2}], "u_by_charge_in_hse06_ev": {"0": 0.28, "−1": 0.61, "−2": -0.08}, "states_in_hse06": [{"charge": "+1", "unpaired_electrons": 0, "carriers": "on or beside the defect", "lowest_of_the_charges_tried_at_fermi_levels": "below 0.90 eV", "formation_energy_in_hse06_ev": 1.06, "formation_energy_in_r2scan_ev": 1.62, "correction_included_in_hse06_ev": 0.28, "bonds_of_the_added_N": "N at 1.23, Si at 1.78 Å", "N_atoms_that_moved_over_1.2_angstrom_and_may_have_moved_the_defect": 1, "new_bonds_between_anions": ["N18–N113 at 1.23 Å"], "other_minima": [{"uncorrected_energy_over_this_in_hse06_ev": 0.32, "unpaired_electrons": 0}, {"uncorrected_energy_over_this_in_hse06_ev": 0.74, "unpaired_electrons": 2}], "unpaired_electrons_tried_in_either_method": [0, 2], "starts": {"HSE06": 4, "r²SCAN": 16}, "largest_force_ev_per_angstrom": 0.029, "relaxed_positions_of_atoms_that_moved_over_0.15_angstrom": {"N18": [9.13, -0.32, 9.54], "N32": [1.24, 1.47, 1.1], "Si67": [8.14, 8.87, 9.35], "Si81": [8.17, 1.5, 9.29], "Si84": [10.27, 1.29, 0.37], "N113": [10.04, 10.59, 9.88]}}, {"charge": "0", "unpaired_electrons": 1, "carriers": "on or beside the defect", "lowest_of_the_charges_tried_at_fermi_levels": "above 0.90 eV and below 1.18 eV", "formation_energy_in_hse06_ev": 1.95, "formation_energy_in_r2scan_ev": 1.84, "bonds_of_the_added_N": "N at 1.35, Si at 1.78, Si at 1.78 Å", "N_atoms_that_moved_over_1.2_angstrom_and_may_have_moved_the_defect": 1, "new_bonds_between_anions": ["N62–N113 at 1.35 Å"], "atoms_with_most_spin": [{"atom": "N62", "spin": 0.6, "from_the_added_atom_angstrom": 1.3, "bonds": "N at 1.35, Si at 1.70 Å"}, {"atom": "N113", "spin": 0.25}], "unpaired_electrons_tried_in_either_method": [1, 3], "starts": {"HSE06": 2, "r²SCAN": 31}, "largest_force_ev_per_angstrom": 0.041, "relaxed_positions_of_atoms_that_moved_over_0.15_angstrom": {"N18": [9.17, 0.16, 9.84], "N19": [9.67, 2.49, 10.02], "N62": [9.39, 8.46, 8.76], "Si67": [8.31, 9.5, 9.55], "Si84": [10.03, 1.2, 0.3], "Si95": [9.68, 5.94, 8.95], "N113": [8.86, 7.34, 8.23]}}, {"charge": "−1", "unpaired_electrons": 0, "carriers": "on or beside the defect", "lowest_of_the_charges_tried_at_fermi_levels": "above 1.18 eV and below 1.75 eV", "formation_energy_in_hse06_ev": 3.13, "formation_energy_in_r2scan_ev": 2.49, "correction_included_in_hse06_ev": 0.07, "bonds_of_the_added_N": "N at 1.53, Si at 1.79, Si at 1.81 Å", "N_atoms_that_moved_over_1.2_angstrom_and_may_have_moved_the_defect": 3, "new_bonds_between_anions": ["N18–N113 at 1.53 Å"], "other_minima": [{"uncorrected_energy_over_this_in_hse06_ev": 1.01, "unpaired_electrons": 0}], "unpaired_electrons_tried_in_either_method": [0, 2], "starts": {"HSE06": 3, "r²SCAN": 30}, "largest_force_ev_per_angstrom": 0.04, "relaxed_positions_of_atoms_that_moved_over_0.15_angstrom": {"N1": [6.34, 2.18, 5.54], "N4": [9.23, 1.28, 1.81], "N18": [8.01, 0.22, 10.44], "N24": [8.0, 9.41, 3.23], "N30": [10.73, 2.91, 3.31], "N31": [6.92, 5.37, 3.76], "N37": [8.06, 8.69, 0.55], "N38": [6.88, 9.36, 8.6], "N44": [8.56, 3.51, 4.39], "N48": [7.04, 2.76, 10.1], "N51": [7.16, 1.95, 2.74], "N53": [7.67, 5.5, 6.56], "N54": [7.08, 10.48, 5.81], "N57": [9.69, 5.72, 4.86], "N58": [7.47, 1.09, 7.83], "N64": [9.27, 1.45, 5.6], "Si67": [8.31, 9.05, 9.51], "Si75": [6.43, 10.46, 7.41], "Si80": [7.56, 0.8, 1.54], "Si81": [8.02, 1.54, 9.35], "Si90": [7.74, 7.21, 7.04], "Si92": [7.67, 1.25, 6.12], "Si93": [7.18, 9.16, 4.77], "Si96": [10.0, 2.89, 4.97], "Si100": [8.12, 5.04, 4.96], "Si103": [8.72, 2.79, 2.74], "Si108": [6.95, 9.09, 1.82], "N113": [9.15, 10.61, 9.88]}}, {"charge": "−2", "unpaired_electrons": 1, "carriers": "on or beside the defect", "formation_energy_in_hse06_ev": 4.92, "formation_energy_in_r2scan_ev": 3.37, "correction_included_in_hse06_ev": 0.52, "bonds_of_the_added_N": "Si at 1.72, Si at 1.74 Å", "N_atoms_that_moved_over_1.2_angstrom_and_may_have_moved_the_defect": 3, "atoms_with_most_spin": [{"atom": "N113", "spin": 0.71}, {"atom": "N18", "spin": 0.22, "from_the_added_atom_angstrom": 2.4, "bonds": "Si at 1.70, Si at 1.73, Si at 1.74 Å"}], "unpaired_electrons_tried_in_either_method": [1], "starts": {"HSE06": 1, "r²SCAN": 34}, "largest_force_ev_per_angstrom": 0.015, "relaxed_positions_of_atoms_that_moved_over_0.15_angstrom": {"N1": [6.33, 2.2, 5.56], "N4": [9.13, 1.26, 1.8], "N18": [7.59, 0.38, 10.5], "N19": [9.49, 2.29, 9.95], "N24": [8.01, 9.43, 3.28], "N25": [8.2, 8.05, 5.64], "N27": [5.99, 10.5, 1.72], "N30": [10.73, 2.9, 3.3], "N31": [6.9, 5.33, 3.71], "N37": [8.05, 8.87, 0.63], "N38": [6.97, 9.39, 8.63], "N41": [6.03, 7.2, 7.31], "N44": [8.55, 3.46, 4.37], "N48": [7.02, 2.88, 10.08], "N51": [7.08, 2.02, 2.74], "N53": [7.56, 5.41, 6.46], "N54": [7.08, 10.49, 5.84], "N57": [9.67, 5.69, 4.84], "N62": [8.87, 7.32, 8.14], "N64": [9.27, 1.44, 5.62], "Si67": [8.09, 9.78, 9.89], "Si73": [5.58, 3.41, 9.36], "Si75": [6.45, 10.46, 7.43], "Si80": [7.43, 0.85, 1.57], "Si81": [7.93, 1.62, 9.39], "Si90": [7.77, 7.09, 6.96], "Si92": [7.66, 1.26, 6.14], "Si93": [7.17, 9.15, 4.8], "Si96": [10.0, 2.87, 4.96], "Si100": [8.09, 4.99, 4.92], "Si103": [8.69, 2.78, 2.73], "Si108": [6.95, 9.1, 1.94], "N113": [9.62, 10.57, 9.76]}}, {"charge": "−3", "unpaired_electrons": 0, "lowest_of_the_charges_tried_at_fermi_levels": "above 1.75 eV", "formation_energy_in_hse06_ev": 6.64, "formation_energy_in_r2scan_ev": 4.52, "correction_included_in_hse06_ev": 1.45, "bonds_of_the_added_N": "Si at 1.66, Si at 1.67 Å", "N_atoms_that_moved_over_1.2_angstrom_and_may_have_moved_the_defect": 3, "other_minima": [{"uncorrected_energy_over_this_in_hse06_ev": 0.41, "unpaired_electrons": 0}], "unpaired_electrons_tried_in_either_method": [0], "starts": {"HSE06": 3, "r²SCAN": 14}, "largest_force_ev_per_angstrom": 0.01, "relaxed_positions_of_atoms_that_moved_over_0.15_angstrom": {"N1": [6.33, 2.23, 5.55], "N4": [9.1, 1.27, 1.76], "N9": [10.34, 8.07, 4.22], "N11": [0.28, 5.33, 7.83], "N17": [0.85, 7.26, 6.27], "N18": [7.42, 0.43, 10.49], "N19": [9.49, 2.31, 9.93], "N24": [8.01, 9.45, 3.28], "N25": [8.12, 8.06, 5.58], "N26": [0.22, 0.24, 3.78], "N27": [5.98, 10.5, 1.78], "N29": [5.01, 4.6, 5.99], "N30": [10.73, 2.9, 3.27], "N31": [6.9, 5.32, 3.7], "N33": [8.54, 5.09, 9.53], "N37": [8.05, 8.93, 0.62], "N38": [7.06, 9.39, 8.63], "N41": [6.06, 7.19, 7.36], "N44": [8.56, 3.45, 4.33], "N48": [7.05, 2.96, 10.03], "N51": [7.04, 2.07, 2.7], "N53": [7.52, 5.38, 6.44], "N54": [7.08, 10.51, 5.83], "N55": [5.87, 4.92, 8.71], "N57": [9.68, 5.67, 4.86], "N62": [9.13, 7.3, 7.73], "N64": [9.27, 1.45, 5.62], "Si67": [8.16, 9.93, 9.92], "Si68": [9.84, 9.38, 3.27], "Si73": [5.58, 3.41, 9.35], "Si75": [6.5, 10.46, 7.44], "Si80": [7.38, 0.88, 1.53], "Si81": [7.93, 1.62, 9.41], "Si90": [7.72, 7.08, 6.85], "Si92": [7.66, 1.29, 6.14], "Si95": [9.73, 6.14, 8.82], "Si96": [10.01, 2.86, 4.93], "Si100": [8.1, 4.97, 4.9], "Si103": [8.68, 2.78, 2.67], "Si108": [6.96, 9.12, 1.94], "Si110": [9.92, 7.99, 5.98], "Si111": [5.87, 8.16, 8.78], "N113": [9.7, 10.53, 9.78]}}]}